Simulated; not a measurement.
{"fragment": "CH2N", "formula": "CH2N", "face": "D0₂₃-ZrAl₃(110)", "about": "Part of a network of reactions for the thermal atomic layer deposition of ZrAl3 on itself. The slab was cut from the crystal at rev-vdW-DF2's lattice (a = 4.007, c = 17.296 Å), and is 8.6 Å thick, with its lowest 57% of atoms held and Al outermost. In rev-vdW-DF2 it had the lowest surface energy of 26 endings of 5 low-index faces that aren't polar, each in its smallest cell, at chemical potentials midway between those of the film's equilibria with its two neighbouring solids. In rev-vdW-DF2's tests of this slab with Cl, CO and an adatom, a finer k-mesh than the energies' moved an energy of adsorption by up to 0.03 eV (1.9%), a wider cell (where the site was the same) by 0.01 eV (0.7%), and more held layers by 0.05 eV (3.6%), where the percentages are of those energies' mean size. The film is taken to be this form of the crystal, though it may grow in another, or be amorphous.", "method": "Plane-wave PAW DFT. rev-vdW-DF2 made the structures and vibrations, from starts that learned potentials proposed, and r²SCAN+rVV10, optB88-vdW and RPBE are single points on those structures. optB88-vdW is close kin to rev-vdW-DF2, so their agreement shows little, and RPBE has no dispersion, so it binds large fragments too weakly. A star marks what is adsorbed. Each fragment is alone in its cell on a clean face, where a film that grows is crowded and rough. Energies are electronic, with no zero-point energy unless they say so. The slab is Al66Zr18, with its lowest 48 atoms held, in a cell of 1.47 nm² by 25 Å, with a dipole correction. Its k-mesh is 2×2 shifted for structures and 3×3 shifted for energies, which are extrapolated from a Gaussian smearing of 0.2 eV. Each energy had a search for lower electronic states. rev-vdW-DF2's also tested for a magnet, and the other methods have spin only where it found one. Free molecules and solids were relaxed in rev-vdW-DF2 too, in cells and meshes of their own, and each method has one cutoff for them and the slab. Atoms count as bonded within 1.22 times the sum of their covalent radii plus 0.1 Å, and hollows of different stacking aren't told apart. Wavenumbers are with the slab held still, so by the reduced mass the stretch of a bond to one of its atoms is too low, by up to about half where that atom is much the lighter.", "search": "The learned potential PET-MAD relaxed 40 starts, which were made by docking it at random sites. It then tried 16 changes to the lowest. Another learned potential relaxed 96 more starts. DFT relaxed 2 of the proposed structures.", "known_errors": ["Against 9 binding energies of H, O and small molecules on Ru, Rh and Ir, derived from measurements, the mean absolute error was 0.33 eV (29% of the mean size) in rev-vdW-DF2, 0.49 (43%) in r²SCAN+rVV10, 0.33 (29%) in optB88-vdW and 0.29 (25%) in RPBE. In rev-vdW-DF2, all of them were too strong. RPBE's error is mostly that of NH₃ and two alkanes, which it binds too weakly or not at all. In rev-vdW-DF2, 7 differences between them of over 0.2 eV (0.61 on average) were 25% off, and 100% had the right sign. So rev-vdW-DF2 missed our pass mark (0.2 eV and 25%, with differences under 50% off and 85% right in sign). Trends between faces are barely tested. No measured case had a halogen, a precursor or a large ligand, or was on Mo or a compound.", "A random 75 early fragments were searched again, about three times as hard and from another seed. In rev-vdW-DF2 that found a state over 0.1 eV lower (3% of a mean formation energy) in 6 of them, by at most 0.8 eV. The larger ones among them had had about 50 to 65 starts on PET-MAD, where later ones have 112."], "first_starts_that_became_something_else_on_PET-MAD": {"HCN* + H*": 1}, "formation_energy_eV": {"reaction": "CH4(g) + NH3(g) → CH2N* + 2.5 H2(g)", "rev-vdW-DF2": 0.39, "r²SCAN+rVV10": 0.62, "optB88-vdW": 0.3, "RPBE": 1.2, "range": "0.90 eV, 143% of their mean size (0.32 eV without RPBE)", "signs": "agree"}, "in_rev-vdW-DF2": {"bonded": "C to 1 Zr; N to 2 Al and 1 Zr", "bonds_to_the_slab_Å": {"C1–Zr(s)": [2.54], "N4–Al(s)": [1.9, 1.9], "N4–Zr(s)": [2.37]}, "own_bonds_Å": {"C1–H2": 1.1, "C1–H3": 1.1, "C1–N4": 1.4}, "bader_charge_e": -1.71, "bader_charges_e": {"C1": 0.09, "H2": 0.0, "H3": 0.0, "N4": -1.8}, "work_function_eV": {"clean": 4.21, "with_it": 4.11}, "d_band_centre_of_the_bonded_atoms_when_clean_eV": 1.24, "largest_move_of_a_slab_atom_Å": 0.17, "wavenumbers_cm-1": "197 226 354 424 537 641 879 1139 1147 1419 2919 2985", "poses_and_their_eV_above_it_on_the_structures_mesh": [["C to 1 Zr; N to 2 Al and 1 Zr", 0.0], ["N to 2 Al", 0.32]], "structure_Å": "C1 0.00 0.00 1.12; H2 -0.82 -0.47 1.68; H3 0.46 0.83 1.67; N4 0.88 -0.87 0.46; Zr(s) -0.15 0.14 -1.41; Al(s) 2.56 -0.31 -0.24; Al(s) 0.35 -2.55 -0.24"}, "run_times": ["a search for a fragment's poses with the learned potential PET-MAD (88 atoms): 308 s on 16 vCPUs (AMD EPYC).", "relaxations with a learned potential, and not DFT (88 atoms): 11 s on one shared H100.", "rev-vdW-DF2 relaxation of a slab, 3 runs (84 to 88 atoms): 34 to 175 s each on 16 vCPUs (Intel Xeon).", "rev-vdW-DF2 single point on a slab, with a search for lower electronic states, 3 runs (84 to 88 atoms): 63 to 272 s each on 16 vCPUs (AMD EPYC, Intel Xeon).", "r²SCAN+rVV10 single point on a slab, with a search for lower electronic states, 2 runs (84 to 88 atoms): 99 to 187 s each on 16 vCPUs (AMD EPYC).", "optB88-vdW single point on a slab, with a search for lower electronic states, 2 runs (84 to 88 atoms): 53 to 56 s each on 16 vCPUs (AMD EPYC).", "RPBE single point on a slab, with a search for lower electronic states, 2 runs (84 to 88 atoms): 31 to 61 s each on 16 vCPUs (AMD EPYC).", "rev-vdW-DF2 force constants of an adsorbate by finite differences in the DFT code (88 atoms): 424 s on 16 vCPUs (Intel Xeon)."]}